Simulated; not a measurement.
{"material": "amorphous ErYO₃ on 4H-SiC", "family": "amorphous insulators on GaN and silicon carbide", "design": {"channel": "4H-SiC", "host": "Y", "guest": "Er", "share": 0.5, "nitrogen": 0}, "what": "one periodic stack of amorphous ErYO₃ and 4H-SiC(0001), with two interfaces", "formula": "Er18Y18C120H24O66Si120", "method": "Quenched from the melt with the learned potential PET-MAD, and partly relaxed in r²SCAN (our DFT code) with the channel's inner planes held. The barriers use this stack's line-up, HSE06 edges for the channel, and dielectric-dependent PBE0 edges for the vibrating glass. The channel is two mirrored halves, whose backs are capped with hydrogen and face each other across a gap.", "check_against_measurements": {"summary": "Barriers for holes were compared with 18 photoemission values from three groups, mostly of simple oxides on GaN. A change of insulator within one group's values was 0.63 eV off, against 1.03 eV for predicting no change, but among the metal oxides alone it was hardly better than predicting no change. Barriers for electrons failed the same check (1.6 eV off, no better than no change), and oxynitrides, the interface's own dipole and the other properties are unchecked.", "properties": {"barrier for holes": {"bar": "missed, with an error in a change of 0.63 eV, where 0.5 was allowed and predicting no change gives 1.03", "least_change_taken_as_resolved": "0.65 eV"}}, "failed": {"barrier for electrons": "an error in a change of 1.63 eV, against a bar of 0.50 and 1.60 for predicting no change"}}, "known_limit": "Against 12 measured cases on GaN and SiC, ten of this method's conduction edges were within about 0.8 eV, as often high as low. MgO's was about 3 eV too low, and that of an oxide of Al and Ti 1.5 eV too high. So a change in the barrier for electrons between insulators was no better than predicting none. Where our DFT code holds a lanthanide's 4f shell in the core, it uses pslibrary's PAW files with an added f projector. That projector was set by agreement with VASP, so a repeat in VASP isn't wholly independent.", "caveats": ["The learned potential treated Er as Y. DFT has Er with its 4f shell in the core, so the edges leave out any 4f levels.", "By our own rule, a cell is partly crystallised if its cations' strongest Bragg peak is over half a perfect crystal's. Glassy ones have 0.15 to 0.4 of it, and some lie between.", "The hybrid's gaps of these glasses can miss those of real films by about 2 eV either way. Silica's is 9.9 eV against a measured 8.9 (Afanas'ev and Stesmans, 2000), and MgO's barriers on GaN are 2.3 eV for holes and 0.1 for electrons, against a measured 1.2 and 2.8 (Supardan and colleagues, 2019)."], "caution": "Some of these results are doubtful; see the notes after them.", "quench_ps": 13.8, "partly_crystallised": false, "strongest_bragg_peak_of_the_cations": 0.438, "barriers_ev": {"electrons": -0.492, "holes": 2.777}, "r2scan_gap_at_one_k_point_ev": 1.767, "largest_force_left_ev_angstrom": 0.125, "structure_from_learned_potential": {"lattice_angstrom": [[9.228, 5.328, 0.0], [-9.228, 5.328, 0.0], [0.0, 0.0, 45.119]], "sites_fractional": [["Si", 0.003, 0.4974, 0.6053], ["Si", 0.1663, 0.8325, 0.6063], ["Si", 0.0001, 0.9984, 0.6067], ["Si", 0.1668, 0.327, 0.6073], ["Si", 0.3321, 0.6672, 0.6081], ["Si", 0.334, 0.1625, 0.6077], ["Si", 0.4989, 0.4965, 0.6097], ["Si", 0.6641, 0.8346, 0.6083], ["Si", 0.5025, 0.0013, 0.6068], ["Si", 0.6686, 0.3326, 0.6086], ["Si", 0.8333, 0.6653, 0.6066], ["Si", 0.8363, 0.1681, 0.6073], ["C", 0.1671, 0.6664, 0.5928], ["C", 0.3344, 0.9978, 0.593], ["C", 0.1678, 0.1632, 0.5929], ["C", 0.3332, 0.4986, 0.5948], ["C", 0.4994, 0.8327, 0.5935], ["C", 0.5011, 0.3322, 0.5945], ["C", 0.6652, 0.6662, 0.5948], ["C", 0.8324, 0.999, 0.5938], ["C", 0.6694, 0.1677, 0.5935], ["C", 0.8346, 0.4991, 0.5936], ["C", 0.9992, 0.8318, 0.5929], ["C", 0.0023, 0.3311, 0.5927], ["Si", 0.1671, 0.6668, 0.5513], ["Si", 0.3336, 0.9998, 0.5515], ["Si", 0.167, 0.1662, 0.5515], ["Si", 0.3335, 0.4997, 0.5523], ["Si", 0.4999, 0.8331, 0.5517], ["Si", 0.5001, 0.3333, 0.5523], ["Si", 0.6659, 0.6665, 0.5522], ["Si", 0.8328, 0.9997, 0.5518], ["Si", 0.6671, 0.1671, 0.5517], ["Si", 0.8331, 0.4997, 0.5516], ["Si", 0.9998, 0.8331, 0.5513], ["Si", 0.0004, 0.3327, 0.5512], ["C", 0.1667, 0.5, 0.5377], ["C", 0.3333, 0.8333, 0.5377], ["C", 0.1667, 1.0, 0.5377], ["C", 0.3333, 0.3333, 0.5377], ["C", 0.5, 0.6667, 0.5377], ["C", 0.5, 0.1667, 0.5377], ["C", 0.6667, 0.5, 0.5377], ["C", 0.8333, 0.8333, 0.5377], ["C", 0.6667, 1.0, 0.5377], ["C", 0.8333, 0.3333, 0.5377], ["C", 0.0, 0.6667, 0.5377], ["C", 0.0, 0.1667, 0.5377], ["Si", 0.1667, 0.5, 0.4958], ["Si", 0.3333, 0.8333, 0.4958], ["Si", 0.1667, 1.0, 0.4958], ["Si", 0.3333, 0.3333, 0.4958], ["Si", 0.5, 0.6667, 0.4958], ["Si", 0.5, 0.1667, 0.4958], ["Si", 0.6667, 0.5, 0.4958], ["Si", 0.8333, 0.8333, 0.4958], ["Si", 0.6667, 1.0, 0.4958], ["Si", 0.8333, 0.3333, 0.4958], ["Si", 0.0, 0.6667, 0.4958], ["Si", 0.0, 0.1667, 0.4958], ["C", 0.1667, 0.6667, 0.4818], ["C", 0.3333, 0.0, 0.4818], ["C", 0.1667, 0.1667, 0.4818], ["C", 0.3333, 0.5, 0.4818], ["C", 0.5, 0.8333, 0.4818], ["C", 0.5, 0.3333, 0.4818], ["C", 0.6667, 0.6667, 0.4818], ["C", 0.8333, 0.0, 0.4818], ["C", 0.6667, 0.1667, 0.4818], ["C", 0.8333, 0.5, 0.4818], ["C", 0.0, 0.8333, 0.4818], ["C", 0.0, 0.3333, 0.4818], ["Si", 0.1667, 0.6667, 0.44], ["Si", 0.3333, 0.0, 0.44], ["Si", 0.1667, 0.1667, 0.44], ["Si", 0.3333, 0.5, 0.44], ["Si", 0.5, 0.8333, 0.44], ["Si", 0.5, 0.3333, 0.44], ["Si", 0.6667, 0.6667, 0.44], ["Si", 0.8333, 0.0, 0.44], ["Si", 0.6667, 0.1667, 0.44], ["Si", 0.8333, 0.5, 0.44], ["Si", 0.0, 0.8333, 0.44], ["Si", 0.0, 0.3333, 0.44], ["C", 1.0, 0.5, 0.4261], ["C", 0.1667, 0.8333, 0.4261], ["C", 0.0, 0.0, 0.4261], ["C", 0.1667, 0.3333, 0.4261], ["C", 0.3333, 0.6667, 0.4261], ["C", 0.3333, 0.1667, 0.4261], ["C", 0.5, 0.5, 0.4261], ["C", 0.6667, 0.8333, 0.4261], ["C", 0.5, 1.0, 0.4261], ["C", 0.6667, 0.3333, 0.4261], ["C", 0.8333, 0.6667, 0.4261], ["C", 0.8333, 0.1667, 0.4261], ["Si", 1.0, 0.5, 0.3842], ["Si", 0.1667, 0.8333, 0.3842], ["Si", 0.0, 0.0, 0.3842], ["Si", 0.1667, 0.3333, 0.3842], ["Si", 0.3333, 0.6667, 0.3842], ["Si", 0.3333, 0.1667, 0.3842], ["Si", 0.5, 0.5, 0.3842], ["Si", 0.6667, 0.8333, 0.3842], ["Si", 0.5, 1.0, 0.3842], ["Si", 0.6667, 0.3333, 0.3842], ["Si", 0.8333, 0.6667, 0.3842], ["Si", 0.8333, 0.1667, 0.3842], ["C", 0.1667, 0.6667, 0.3702], ["C", 0.3333, 0.0, 0.3702], ["C", 0.1667, 0.1667, 0.3702], ["C", 0.3333, 0.5, 0.3702], ["C", 0.5, 0.8333, 0.3702], ["C", 0.5, 0.3333, 0.3702], ["C", 0.6667, 0.6667, 0.3702], ["C", 0.8333, 0.0, 0.3702], ["C", 0.6667, 0.1667, 0.3702], ["C", 0.8333, 0.5, 0.3702], ["C", 0.0, 0.8333, 0.3702], ["C", 0.0, 0.3333, 0.3702], ["H", 0.1667, 0.6667, 0.3465], ["H", 0.3333, 0.0, 0.3465], ["H", 0.1667, 0.1667, 0.3465], ["H", 0.3333, 0.5, 0.3465], ["H", 0.5, 0.8333, 0.3465], ["H", 0.5, 0.3333, 0.3465], ["H", 0.6667, 0.6667, 0.3465], ["H", 0.8333, 0.0, 0.3465], ["H", 0.6667, 0.1667, 0.3465], ["H", 0.8333, 0.5, 0.3465], ["H", 0.0, 0.8333, 0.3465], ["H", 0.0, 0.3333, 0.3465], ["Si", 0.001, 0.5094, 0.9997], ["Si", 0.1652, 0.8342, 0.9984], ["Si", 0.0006, 0.0055, 0.9997], ["Si", 0.1625, 0.341, 0.9995], ["Si", 0.3388, 0.6682, 0.9999], ["Si", 0.3293, 0.167, 0.0007], ["Si", 0.4907, 0.4902, 0.0008], ["Si", 0.6696, 0.8414, 0.0013], ["Si", 0.4995, 0.0027, 0.9992], ["Si", 0.6676, 0.3372, 0.9998], ["Si", 0.8242, 0.6665, 0.999], ["Si", 0.8359, 0.1742, 0.9994], ["C", 0.1708, 0.6719, 0.0133], ["C", 0.331, 0.9998, 0.0132], ["C", 0.1646, 0.1717, 0.0137], ["C", 0.3305, 0.5001, 0.0146], ["C", 0.5014, 0.8383, 0.0141], ["C", 0.4981, 0.3301, 0.0148], ["C", 0.6599, 0.6665, 0.0135], ["C", 0.8365, 0.0067, 0.014], ["C", 0.6665, 0.1683, 0.0134], ["C", 0.8325, 0.5055, 0.0138], ["C", 0.9972, 0.8344, 0.0123], ["C", 0.998, 0.34, 0.014], ["Si", 0.1676, 0.6678, 0.0553], ["Si", 0.333, 0.9996, 0.0554], ["Si", 0.1662, 0.1678, 0.0556], ["Si", 0.3326, 0.4998, 0.0559], ["Si", 0.5001, 0.8343, 0.0558], ["Si", 0.4997, 0.3326, 0.056], ["Si", 0.6654, 0.6663, 0.0556], ["Si", 0.8342, 0.0016, 0.0558], ["Si", 0.6666, 0.1668, 0.0554], ["Si", 0.8332, 0.5011, 0.0555], ["Si", 0.9996, 0.8333, 0.0551], ["Si", 0.9996, 0.3346, 0.0556], ["C", 0.1667, 0.5, 0.0696], ["C", 0.3333, 0.8333, 0.0696], ["C", 0.1667, 1.0, 0.0696], ["C", 0.3333, 0.3333, 0.0696], ["C", 0.5, 0.6667, 0.0696], ["C", 0.5, 0.1667, 0.0696], ["C", 0.6667, 0.5, 0.0696], ["C", 0.8333, 0.8333, 0.0696], ["C", 0.6667, 1.0, 0.0696], ["C", 0.8333, 0.3333, 0.0696], ["C", 0.0, 0.6667, 0.0696], ["C", 0.0, 0.1667, 0.0696], ["Si", 0.1667, 0.5, 0.1116], ["Si", 0.3333, 0.8333, 0.1116], ["Si", 0.1667, 1.0, 0.1116], ["Si", 0.3333, 0.3333, 0.1116], ["Si", 0.5, 0.6667, 0.1116], ["Si", 0.5, 0.1667, 0.1116], ["Si", 0.6667, 0.5, 0.1116], ["Si", 0.8333, 0.8333, 0.1116], ["Si", 0.6667, 1.0, 0.1116], ["Si", 0.8333, 0.3333, 0.1116], ["Si", 0.0, 0.6667, 0.1116], ["Si", 0.0, 0.1667, 0.1116], ["C", 0.1667, 0.6667, 0.1256], ["C", 0.3333, 0.0, 0.1256], ["C", 0.1667, 0.1667, 0.1256], ["C", 0.3333, 0.5, 0.1256], ["C", 0.5, 0.8333, 0.1256], ["C", 0.5, 0.3333, 0.1256], ["C", 0.6667, 0.6667, 0.1256], ["C", 0.8333, 0.0, 0.1256], ["C", 0.6667, 0.1667, 0.1256], ["C", 0.8333, 0.5, 0.1256], ["C", 0.0, 0.8333, 0.1256], ["C", 0.0, 0.3333, 0.1256], ["Si", 0.1667, 0.6667, 0.1674], ["Si", 0.3333, 0.0, 0.1674], ["Si", 0.1667, 0.1667, 0.1674], ["Si", 0.3333, 0.5, 0.1674], ["Si", 0.5, 0.8333, 0.1674], ["Si", 0.5, 0.3333, 0.1674], ["Si", 0.6667, 0.6667, 0.1674], ["Si", 0.8333, 0.0, 0.1674], ["Si", 0.6667, 0.1667, 0.1674], ["Si", 0.8333, 0.5, 0.1674], ["Si", 0.0, 0.8333, 0.1674], ["Si", 0.0, 0.3333, 0.1674], ["C", 1.0, 0.5, 0.1812], ["C", 0.1667, 0.8333, 0.1812], ["C", 0.0, 0.0, 0.1812], ["C", 0.1667, 0.3333, 0.1812], ["C", 0.3333, 0.6667, 0.1812], ["C", 0.3333, 0.1667, 0.1812], ["C", 0.5, 0.5, 0.1812], ["C", 0.6667, 0.8333, 0.1812], ["C", 0.5, 1.0, 0.1812], ["C", 0.6667, 0.3333, 0.1812], ["C", 0.8333, 0.6667, 0.1812], ["C", 0.8333, 0.1667, 0.1812], ["Si", 1.0, 0.5, 0.2232], ["Si", 0.1667, 0.8333, 0.2232], ["Si", 0.0, 0.0, 0.2232], ["Si", 0.1667, 0.3333, 0.2232], ["Si", 0.3333, 0.6667, 0.2232], ["Si", 0.3333, 0.1667, 0.2232], ["Si", 0.5, 0.5, 0.2232], ["Si", 0.6667, 0.8333, 0.2232], ["Si", 0.5, 1.0, 0.2232], ["Si", 0.6667, 0.3333, 0.2232], ["Si", 0.8333, 0.6667, 0.2232], ["Si", 0.8333, 0.1667, 0.2232], ["C", 0.1667, 0.6667, 0.2372], ["C", 0.3333, 0.0, 0.2372], ["C", 0.1667, 0.1667, 0.2372], ["C", 0.3333, 0.5, 0.2372], ["C", 0.5, 0.8333, 0.2372], ["C", 0.5, 0.3333, 0.2372], ["C", 0.6667, 0.6667, 0.2372], ["C", 0.8333, 0.0, 0.2372], ["C", 0.6667, 0.1667, 0.2372], ["C", 0.8333, 0.5, 0.2372], ["C", 0.0, 0.8333, 0.2372], ["C", 0.0, 0.3333, 0.2372], ["H", 0.1667, 0.6667, 0.2609], ["H", 0.3333, 0.0, 0.2609], ["H", 0.1667, 0.1667, 0.2609], ["H", 0.3333, 0.5, 0.2609], ["H", 0.5, 0.8333, 0.2609], ["H", 0.5, 0.3333, 0.2609], ["H", 0.6667, 0.6667, 0.2609], ["H", 0.8333, 0.0, 0.2609], ["H", 0.6667, 0.1667, 0.2609], ["H", 0.8333, 0.5, 0.2609], ["H", 0.0, 0.8333, 0.2609], ["H", 0.0, 0.3333, 0.2609], ["Y", 0.4969, 0.2011, 0.9349], ["O", 0.6703, 0.3406, 0.9643], ["O", 0.1862, 0.6089, 0.8985], ["O", 0.5941, 0.0851, 0.7692], ["Y", 0.4102, 0.146, 0.7425], ["O", 0.2308, 0.8956, 0.842], ["O", 0.8779, 0.4701, 0.8858], ["Er", 0.8179, 0.8216, 0.6716], ["O", 0.6292, 0.5805, 0.7984], ["O", 0.8179, 0.3973, 0.7857], ["Y", 0.6125, 0.7947, 0.8713], ["O", 0.5105, 0.0083, 0.643], ["O", 0.7859, 0.8865, 0.8367], ["Y", 0.6786, 0.0171, 0.9327], ["Y", 0.6148, 0.3624, 0.7985], ["O", 0.701, 0.2205, 0.9145], ["O", 0.2021, 0.1965, 0.7485], ["Er", 0.7956, 0.2864, 0.741], ["O", 0.1588, 0.8313, 0.9611], ["O", 0.3714, 0.2742, 0.9049], ["O", 0.883, 0.1782, 0.707], ["Y", 0.0083, 0.3903, 0.8008], ["O", 0.4405, 0.6211, 0.7533], ["O", 0.8872, 0.6537, 0.8422], ["O", 0.1501, 0.347, 0.9634], ["O", 0.308, 0.079, 0.7009], ["O", 0.6781, 0.3377, 0.6445], ["O", 0.72, 0.8772, 0.7573], ["O", 0.3694, 0.9947, 0.9057], ["O", 0.9192, 0.2008, 0.7691], ["Er", 0.3336, 0.9206, 0.6758], ["O", 0.6503, 0.6269, 0.6982], ["O", 0.2945, 0.8707, 0.7619], ["O", 0.8799, 0.2026, 0.8333], ["O", 0.0121, 0.4923, 0.6418], ["Er", 0.0235, 0.3452, 0.6738], ["O", 0.0794, 0.4991, 0.7547], ["O", 0.5103, 0.8423, 0.808], ["O", 0.8387, 0.6676, 0.6436], ["Y", 0.8622, 0.7717, 0.8065], ["Y", 0.7519, 0.237, 0.8684], ["Y", 0.1948, 0.1834, 0.8], ["Y", 0.632, 0.3928, 0.686], ["O", 0.9963, 0.9913, 0.643], ["Y", 0.2297, 0.4205, 0.7446], ["O", 0.984, 0.9996, 0.7923], ["O", 0.3627, 0.6713, 0.9642], ["O", 0.0062, 0.5277, 0.9639], ["Er", 0.3829, 0.9549, 0.8051], ["O", 0.8596, 0.4714, 0.7032], ["O", 0.0479, 0.2747, 0.8998], ["O", 0.1633, 0.7417, 0.7018], ["Er", 0.2827, 0.0844, 0.8745], ["O", 0.3275, 0.1464, 0.6435], ["O", 0.8941, 0.7218, 0.7598], ["O", 0.1596, 0.8266, 0.6427], ["O", 0.1452, 0.5345, 0.8374], ["Er", 0.6623, 0.6271, 0.7466], ["O", 0.0068, 0.0103, 0.9625], ["Y", 0.3137, 0.7884, 0.9309], ["O", 0.8431, 0.1809, 0.9628], ["Y", 0.5777, 0.6576, 0.9412], ["Er", 0.7146, 0.5234, 0.8716], ["O", 0.4513, 0.5774, 0.8543], ["O", 0.6604, 0.8429, 0.6454], ["O", 0.6828, 0.8581, 0.965], ["Er", 0.9803, 0.8323, 0.9368], ["Er", 0.2272, 0.4465, 0.8718], ["O", 0.475, 0.4663, 0.9652], ["Y", 0.9426, 0.3766, 0.9305], ["O", 0.8049, 0.6735, 0.9625], ["Er", 0.1769, 0.2068, 0.9345], ["Er", 0.5038, 0.8562, 0.7474], ["Y", 0.0867, 0.6671, 0.8618], ["Er", 0.4395, 0.6202, 0.6767], ["O", 0.331, 0.676, 0.6441], ["O", 0.3172, 0.1601, 0.9645], ["O", 0.497, 0.0022, 0.9621], ["Y", 0.077, 0.6956, 0.7452], ["O", 0.1813, 0.2084, 0.8487], ["O", 0.5143, 0.7951, 0.9133], ["O", 0.1556, 0.3044, 0.6434], ["O", 0.8457, 0.1767, 0.6437], ["O", 0.9843, 0.9555, 0.7016], ["Er", 0.1714, 0.1346, 0.6749], ["Y", 0.4374, 0.6071, 0.8065], ["O", 0.0701, 0.9973, 0.899], ["O", 0.6111, 0.3085, 0.8473], ["Er", 0.7604, 0.0222, 0.7993], ["O", 0.4996, 0.4971, 0.6461], ["O", 0.2394, 0.4316, 0.6966], ["Y", 0.9579, 0.079, 0.8667], ["O", 0.6049, 0.1828, 0.7067], ["O", 0.3902, 0.1637, 0.7946], ["O", 0.745, 0.028, 0.8847], ["Er", 0.9959, 0.64, 0.6701], ["O", 0.7142, 0.6936, 0.8995], ["Er", 0.6779, 0.0631, 0.6773], ["O", 0.5761, 0.3805, 0.7456], ["O", 0.5024, 0.8559, 0.6991], ["O", 0.2371, 0.405, 0.7949], ["Er", 0.9547, 0.0385, 0.7429]]}, "structure_after_r2scan": {"lattice_angstrom": [[9.228, 5.328, 0.0], [-9.228, 5.328, 0.0], [0.0, 0.0, 45.119]], "sites_fractional": [["Si", 0.0028, 0.4959, 0.6058], ["Si", 0.1665, 0.8321, 0.6062], ["Si", 0.0005, 0.9967, 0.6064], ["Si", 0.1672, 0.3249, 0.6074], ["Si", 0.3317, 0.667, 0.608], ["Si", 0.3341, 0.1609, 0.6078], ["Si", 0.4997, 0.4958, 0.61], ["Si", 0.6627, 0.8319, 0.6079], ["Si", 0.5018, 0.9997, 0.6066], ["Si", 0.6686, 0.3294, 0.6091], ["Si", 0.8326, 0.6641, 0.6074], ["Si", 0.8365, 0.1661, 0.6076], ["C", 0.1662, 0.665, 0.593], ["C", 0.3342, 0.997, 0.5929], ["C", 0.168, 0.162, 0.5929], ["C", 0.3334, 0.4976, 0.5953], ["C", 0.4989, 0.8315, 0.5934], ["C", 0.5015, 0.3312, 0.5951], ["C", 0.6654, 0.6644, 0.5949], ["C", 0.8324, 0.9974, 0.5941], ["C", 0.6696, 0.166, 0.5937], ["C", 0.8342, 0.4978, 0.5944], ["C", 0.9984, 0.8296, 0.5931], ["C", 0.0027, 0.3301, 0.5932], ["Si", 0.1669, 0.6665, 0.5513], ["Si", 0.3334, 0.9995, 0.5514], ["Si", 0.1671, 0.1659, 0.5515], ["Si", 0.3335, 0.4994, 0.5524], ["Si", 0.4998, 0.8329, 0.5516], ["Si", 0.5003, 0.3331, 0.5525], ["Si", 0.6661, 0.6661, 0.5522], ["Si", 0.8327, 0.9995, 0.5518], ["Si", 0.6672, 0.1667, 0.5518], ["Si", 0.8331, 0.4996, 0.5519], ["Si", 0.9995, 0.8325, 0.5514], ["Si", 0.0005, 0.3325, 0.5514], ["C", 0.1667, 0.5, 0.5377], ["C", 0.3333, 0.8333, 0.5377], ["C", 0.1667, 1.0, 0.5377], ["C", 0.3333, 0.3333, 0.5377], ["C", 0.5, 0.6667, 0.5377], ["C", 0.5, 0.1667, 0.5377], ["C", 0.6667, 0.5, 0.5377], ["C", 0.8333, 0.8333, 0.5377], ["C", 0.6667, 1.0, 0.5377], ["C", 0.8333, 0.3333, 0.5377], ["C", 0.0, 0.6667, 0.5377], ["C", 0.0, 0.1667, 0.5377], ["Si", 0.1667, 0.5, 0.4958], ["Si", 0.3333, 0.8333, 0.4958], ["Si", 0.1667, 1.0, 0.4958], ["Si", 0.3333, 0.3333, 0.4958], ["Si", 0.5, 0.6667, 0.4958], ["Si", 0.5, 0.1667, 0.4958], ["Si", 0.6667, 0.5, 0.4958], ["Si", 0.8333, 0.8333, 0.4958], ["Si", 0.6667, 1.0, 0.4958], ["Si", 0.8333, 0.3333, 0.4958], ["Si", 0.0, 0.6667, 0.4958], ["Si", 0.0, 0.1667, 0.4958], ["C", 0.1667, 0.6667, 0.4818], ["C", 0.3333, 0.0, 0.4818], ["C", 0.1667, 0.1667, 0.4818], ["C", 0.3333, 0.5, 0.4818], ["C", 0.5, 0.8333, 0.4818], ["C", 0.5, 0.3333, 0.4818], ["C", 0.6667, 0.6667, 0.4818], ["C", 0.8333, 0.0, 0.4818], ["C", 0.6667, 0.1667, 0.4818], ["C", 0.8333, 0.5, 0.4818], ["C", 0.0, 0.8333, 0.4818], ["C", 0.0, 0.3333, 0.4818], ["Si", 0.1667, 0.6667, 0.44], ["Si", 0.3333, 0.0, 0.44], ["Si", 0.1667, 0.1667, 0.44], ["Si", 0.3333, 0.5, 0.44], ["Si", 0.5, 0.8333, 0.44], ["Si", 0.5, 0.3333, 0.44], ["Si", 0.6667, 0.6667, 0.44], ["Si", 0.8333, 0.0, 0.44], ["Si", 0.6667, 0.1667, 0.44], ["Si", 0.8333, 0.5, 0.44], ["Si", 0.0, 0.8333, 0.44], ["Si", 0.0, 0.3333, 0.44], ["C", 1.0, 0.5, 0.4261], ["C", 0.1667, 0.8333, 0.4261], ["C", 0.0, 0.0, 0.4261], ["C", 0.1667, 0.3333, 0.4261], ["C", 0.3333, 0.6667, 0.4261], ["C", 0.3333, 0.1667, 0.4261], ["C", 0.5, 0.5, 0.4261], ["C", 0.6667, 0.8333, 0.4261], ["C", 0.5, 1.0, 0.4261], ["C", 0.6667, 0.3333, 0.4261], ["C", 0.8333, 0.6667, 0.4261], ["C", 0.8333, 0.1667, 0.4261], ["Si", 1.0, 0.5, 0.3842], ["Si", 0.1667, 0.8333, 0.3842], ["Si", 0.0, 0.0, 0.3842], ["Si", 0.1667, 0.3333, 0.3842], ["Si", 0.3333, 0.6667, 0.3842], ["Si", 0.3333, 0.1667, 0.3842], ["Si", 0.5, 0.5, 0.3842], ["Si", 0.6667, 0.8333, 0.3842], ["Si", 0.5, 1.0, 0.3842], ["Si", 0.6667, 0.3333, 0.3842], ["Si", 0.8333, 0.6667, 0.3842], ["Si", 0.8333, 0.1667, 0.3842], ["C", 0.1667, 0.6667, 0.3702], ["C", 0.3333, 0.0, 0.3702], ["C", 0.1667, 0.1667, 0.3702], ["C", 0.3333, 0.5, 0.3702], ["C", 0.5, 0.8333, 0.3702], ["C", 0.5, 0.3333, 0.3702], ["C", 0.6667, 0.6667, 0.3702], ["C", 0.8333, 0.0, 0.3702], ["C", 0.6667, 0.1667, 0.3702], ["C", 0.8333, 0.5, 0.3702], ["C", 0.0, 0.8333, 0.3702], ["C", 0.0, 0.3333, 0.3702], ["H", 0.1667, 0.6667, 0.3465], ["H", 0.3333, 0.0, 0.3465], ["H", 0.1667, 0.1667, 0.3465], ["H", 0.3333, 0.5, 0.3465], ["H", 0.5, 0.8333, 0.3465], ["H", 0.5, 0.3333, 0.3465], ["H", 0.6667, 0.6667, 0.3465], ["H", 0.8333, 0.0, 0.3465], ["H", 0.6667, 0.1667, 0.3465], ["H", 0.8333, 0.5, 0.3465], ["H", 0.0, 0.8333, 0.3465], ["H", 0.0, 0.3333, 0.3465], ["Si", 0.0012, 0.5081, 0.9997], ["Si", 0.1666, 0.8332, 0.9989], ["Si", 0.0012, 0.0049, 0.9998], ["Si", 0.1627, 0.3392, 0.9994], ["Si", 0.3392, 0.6668, 0.0001], ["Si", 0.3296, 0.1668, 0.0006], ["Si", 0.4911, 0.4898, 0.0006], ["Si", 0.6697, 0.8405, 0.0013], ["Si", 0.4996, 0.0015, 0.9993], ["Si", 0.6671, 0.3358, 0.9995], ["Si", 0.8256, 0.6662, 0.999], ["Si", 0.8354, 0.1723, 0.9997], ["C", 0.1709, 0.6703, 0.0133], ["C", 0.3318, 0.9999, 0.0131], ["C", 0.165, 0.1709, 0.0136], ["C", 0.3306, 0.4987, 0.0145], ["C", 0.5016, 0.8373, 0.0141], ["C", 0.4984, 0.3299, 0.0146], ["C", 0.6608, 0.666, 0.0133], ["C", 0.8368, 0.0056, 0.0139], ["C", 0.6665, 0.1675, 0.0133], ["C", 0.8325, 0.5042, 0.0134], ["C", 0.9982, 0.834, 0.0123], ["C", 0.9982, 0.3387, 0.0138], ["Si", 0.1677, 0.6674, 0.0554], ["Si", 0.3332, 0.9996, 0.0554], ["Si", 0.1663, 0.1677, 0.0556], ["Si", 0.3324, 0.4993, 0.0559], ["Si", 0.5002, 0.8342, 0.0558], ["Si", 0.4997, 0.3324, 0.0559], ["Si", 0.6651, 0.6659, 0.0555], ["Si", 0.8343, 0.0014, 0.0558], ["Si", 0.6665, 0.1665, 0.0554], ["Si", 0.833, 0.5007, 0.0554], ["Si", 0.9997, 0.8331, 0.0552], ["Si", 0.9996, 0.3343, 0.0556], ["C", 0.1667, 0.5, 0.0696], ["C", 0.3333, 0.8333, 0.0696], ["C", 0.1667, 1.0, 0.0696], ["C", 0.3333, 0.3333, 0.0696], ["C", 0.5, 0.6667, 0.0696], ["C", 0.5, 0.1667, 0.0696], ["C", 0.6667, 0.5, 0.0696], ["C", 0.8333, 0.8333, 0.0696], ["C", 0.6667, 1.0, 0.0696], ["C", 0.8333, 0.3333, 0.0696], ["C", 0.0, 0.6667, 0.0696], ["C", 0.0, 0.1667, 0.0696], ["Si", 0.1667, 0.5, 0.1116], ["Si", 0.3333, 0.8333, 0.1116], ["Si", 0.1667, 1.0, 0.1116], ["Si", 0.3333, 0.3333, 0.1116], ["Si", 0.5, 0.6667, 0.1116], ["Si", 0.5, 0.1667, 0.1116], ["Si", 0.6667, 0.5, 0.1116], ["Si", 0.8333, 0.8333, 0.1116], ["Si", 0.6667, 1.0, 0.1116], ["Si", 0.8333, 0.3333, 0.1116], ["Si", 0.0, 0.6667, 0.1116], ["Si", 0.0, 0.1667, 0.1116], ["C", 0.1667, 0.6667, 0.1256], ["C", 0.3333, 0.0, 0.1256], ["C", 0.1667, 0.1667, 0.1256], ["C", 0.3333, 0.5, 0.1256], ["C", 0.5, 0.8333, 0.1256], ["C", 0.5, 0.3333, 0.1256], ["C", 0.6667, 0.6667, 0.1256], ["C", 0.8333, 0.0, 0.1256], ["C", 0.6667, 0.1667, 0.1256], ["C", 0.8333, 0.5, 0.1256], ["C", 0.0, 0.8333, 0.1256], ["C", 0.0, 0.3333, 0.1256], ["Si", 0.1667, 0.6667, 0.1674], ["Si", 0.3333, 0.0, 0.1674], ["Si", 0.1667, 0.1667, 0.1674], ["Si", 0.3333, 0.5, 0.1674], ["Si", 0.5, 0.8333, 0.1674], ["Si", 0.5, 0.3333, 0.1674], ["Si", 0.6667, 0.6667, 0.1674], ["Si", 0.8333, 0.0, 0.1674], ["Si", 0.6667, 0.1667, 0.1674], ["Si", 0.8333, 0.5, 0.1674], ["Si", 0.0, 0.8333, 0.1674], ["Si", 0.0, 0.3333, 0.1674], ["C", 1.0, 0.5, 0.1812], ["C", 0.1667, 0.8333, 0.1812], ["C", 0.0, 0.0, 0.1812], ["C", 0.1667, 0.3333, 0.1812], ["C", 0.3333, 0.6667, 0.1812], ["C", 0.3333, 0.1667, 0.1812], ["C", 0.5, 0.5, 0.1812], ["C", 0.6667, 0.8333, 0.1812], ["C", 0.5, 1.0, 0.1812], ["C", 0.6667, 0.3333, 0.1812], ["C", 0.8333, 0.6667, 0.1812], ["C", 0.8333, 0.1667, 0.1812], ["Si", 1.0, 0.5, 0.2232], ["Si", 0.1667, 0.8333, 0.2232], ["Si", 0.0, 0.0, 0.2232], ["Si", 0.1667, 0.3333, 0.2232], ["Si", 0.3333, 0.6667, 0.2232], ["Si", 0.3333, 0.1667, 0.2232], ["Si", 0.5, 0.5, 0.2232], ["Si", 0.6667, 0.8333, 0.2232], ["Si", 0.5, 1.0, 0.2232], ["Si", 0.6667, 0.3333, 0.2232], ["Si", 0.8333, 0.6667, 0.2232], ["Si", 0.8333, 0.1667, 0.2232], ["C", 0.1667, 0.6667, 0.2372], ["C", 0.3333, 0.0, 0.2372], ["C", 0.1667, 0.1667, 0.2372], ["C", 0.3333, 0.5, 0.2372], ["C", 0.5, 0.8333, 0.2372], ["C", 0.5, 0.3333, 0.2372], ["C", 0.6667, 0.6667, 0.2372], ["C", 0.8333, 0.0, 0.2372], ["C", 0.6667, 0.1667, 0.2372], ["C", 0.8333, 0.5, 0.2372], ["C", 0.0, 0.8333, 0.2372], ["C", 0.0, 0.3333, 0.2372], ["H", 0.1667, 0.6667, 0.2609], ["H", 0.3333, 0.0, 0.2609], ["H", 0.1667, 0.1667, 0.2609], ["H", 0.3333, 0.5, 0.2609], ["H", 0.5, 0.8333, 0.2609], ["H", 0.5, 0.3333, 0.2609], ["H", 0.6667, 0.6667, 0.2609], ["H", 0.8333, 0.0, 0.2609], ["H", 0.6667, 0.1667, 0.2609], ["H", 0.8333, 0.5, 0.2609], ["H", 0.0, 0.8333, 0.2609], ["H", 0.0, 0.3333, 0.2609], ["Y", 0.4939, 0.1949, 0.9348], ["O", 0.6671, 0.3355, 0.9639], ["O", 0.1977, 0.61, 0.8965], ["O", 0.5718, 0.0902, 0.7633], ["Y", 0.4247, 0.1699, 0.74], ["O", 0.2372, 0.9032, 0.8399], ["O", 0.8901, 0.4723, 0.8859], ["Er", 0.8186, 0.8324, 0.6708], ["O", 0.633, 0.5967, 0.7984], ["O", 0.8177, 0.4097, 0.784], ["Y", 0.6162, 0.7903, 0.8716], ["O", 0.5079, 0.0079, 0.6428], ["O", 0.7929, 0.8868, 0.8365], ["Y", 0.6781, 0.0141, 0.9328], ["Y", 0.6146, 0.3761, 0.7977], ["O", 0.6988, 0.2172, 0.9136], ["O", 0.1914, 0.2057, 0.7471], ["Er", 0.8028, 0.3034, 0.7398], ["O", 0.1623, 0.8299, 0.9616], ["O", 0.3648, 0.2629, 0.9049], ["O", 0.8815, 0.2, 0.7063], ["Y", 0.0028, 0.3885, 0.7994], ["O", 0.4451, 0.6369, 0.7535], ["O", 0.9016, 0.6614, 0.8419], ["O", 0.1488, 0.3413, 0.9631], ["O", 0.2984, 0.0648, 0.7015], ["O", 0.6793, 0.3277, 0.6455], ["O", 0.7191, 0.8864, 0.7568], ["O", 0.3587, 0.9836, 0.9053], ["O", 0.8953, 0.1961, 0.7692], ["Er", 0.3329, 0.9168, 0.6754], ["O", 0.6512, 0.6481, 0.6983], ["O", 0.2816, 0.8312, 0.7648], ["O", 0.8841, 0.2021, 0.8326], ["O", 0.0116, 0.4908, 0.6427], ["Er", 0.0356, 0.3495, 0.6729], ["O", 0.0636, 0.4805, 0.7514], ["O", 0.5218, 0.8635, 0.8081], ["O", 0.8346, 0.6652, 0.6453], ["Y", 0.8714, 0.7755, 0.806], ["Y", 0.7596, 0.2397, 0.8683], ["Y", 0.1959, 0.1885, 0.7986], ["Y", 0.6442, 0.4293, 0.6831], ["O", 0.9985, 0.988, 0.6427], ["Y", 0.2404, 0.4342, 0.7431], ["O", 0.9801, 0.0067, 0.7907], ["O", 0.3638, 0.6692, 0.9644], ["O", 0.0079, 0.5253, 0.9637], ["Er", 0.3826, 0.9603, 0.8022], ["O", 0.8652, 0.5069, 0.705], ["O", 0.0513, 0.2738, 0.8993], ["O", 0.1689, 0.7372, 0.7008], ["Er", 0.2754, 0.0777, 0.875], ["O", 0.3281, 0.1449, 0.6437], ["O", 0.8932, 0.7254, 0.7594], ["O", 0.1605, 0.8287, 0.6427], ["O", 0.1443, 0.5334, 0.8362], ["Er", 0.6648, 0.6457, 0.7467], ["O", 0.0098, 0.0098, 0.9623], ["Y", 0.3149, 0.7824, 0.9312], ["O", 0.8413, 0.1776, 0.9629], ["Y", 0.5863, 0.657, 0.9411], ["Er", 0.7365, 0.5288, 0.8714], ["O", 0.4429, 0.5837, 0.8533], ["O", 0.6531, 0.8312, 0.6449], ["O", 0.6837, 0.8572, 0.9649], ["Er", 0.9905, 0.8343, 0.9382], ["Er", 0.2249, 0.448, 0.8706], ["O", 0.477, 0.467, 0.9648], ["Y", 0.9426, 0.3695, 0.9315], ["O", 0.8112, 0.6766, 0.9622], ["Er", 0.1766, 0.2028, 0.9347], ["Er", 0.5052, 0.8679, 0.7461], ["Y", 0.1021, 0.6768, 0.8608], ["Er", 0.4499, 0.6353, 0.675], ["O", 0.3295, 0.6778, 0.6441], ["O", 0.3166, 0.1604, 0.9643], ["O", 0.4968, 0.9997, 0.9619], ["Y", 0.0647, 0.6822, 0.743], ["O", 0.1826, 0.2031, 0.8477], ["O", 0.5186, 0.7932, 0.9133], ["O", 0.1571, 0.2984, 0.6438], ["O", 0.849, 0.1771, 0.6442], ["O", 0.9772, 0.9723, 0.7011], ["Er", 0.1704, 0.1266, 0.674], ["Y", 0.4348, 0.62, 0.8059], ["O", 0.0695, 0.9921, 0.8993], ["O", 0.6311, 0.3249, 0.8459], ["Er", 0.7657, 0.0169, 0.8002], ["O", 0.5036, 0.4986, 0.6469], ["O", 0.2517, 0.4506, 0.6952], ["Y", 0.9616, 0.0784, 0.8668], ["O", 0.6139, 0.2252, 0.706], ["O", 0.391, 0.1701, 0.7923], ["O", 0.7494, 0.0262, 0.8848], ["Er", 0.003, 0.6454, 0.6691], ["O", 0.7136, 0.6854, 0.8983], ["Er", 0.6757, 0.1045, 0.6761], ["O", 0.5657, 0.4039, 0.7461], ["O", 0.5123, 0.8872, 0.6985], ["O", 0.2381, 0.4109, 0.7936], ["Er", 0.9493, 0.0547, 0.7421]]}, "definitions": "The barrier for holes is the channel's valence edge less the insulator's, and that for electrons is the insulator's conduction edge less the channel's. By our own rule, the glass's valence edge passes over one filled level for every 20 anions, which in oxides usually puts it 0.2 to 0.7 eV under the highest, and with nitrogen can put it further. Its conduction edge passes over up to as many empty levels that are spread over fewer than ten atoms.", "notes_on_the_results": {"caveats": ["Half or more of this design's stacks partly crystallised, so its mean barriers aren't those of a wholly amorphous insulator."]}, "run_times": ["r²SCAN and HSE06 on the channel's crystal in our DFT code (8 atoms): 8 s on 16 vCPUs (Intel Xeon).", "melt, quench and vibrations of the glass with PET-MAD, 6 runs (100 atoms): 722 to 1,623 s each on 4 vCPUs (Intel Xeon).", "r²SCAN relaxation of the glass in our DFT code, 6 runs (100 atoms): 269 to 690 s each on 16 vCPUs (Intel Xeon).", "levels of the glass in our DFT code, once with HSE06 and twice with dielectric-dependent PBE0, 6 runs (100 atoms): 216 to 736 s each on 16 vCPUs (AMD EPYC, Intel Xeon).", "melt and quench of the insulator on the channel with PET-MAD, 10 runs (270 atoms): 977 to 1,685 s each on 16 vCPUs (AMD EPYC, Intel Xeon).", "r²SCAN relaxation of the stack in our DFT code, 10 runs (366 atoms): 201 to 440 s each on 16 vCPUs (AMD EPYC, Intel Xeon)."]}